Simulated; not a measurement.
{"series": "Substitutional C at the Lomer edge dislocation in diamond-cubic elements", "what_changes": "the host", "about": "These values are gathered from the members' own records, and the series may have further members that aren't given here. A pair of members is compared in the methods that have both. The methods disagree on it if two put it in opposite orders, each by more than any stated margin, and it's otherwise too close to tell if one is within that margin. Signs are counted likewise. A percentage is null where the mean size is within the margin. Agreement between methods doesn't show that they're right.", "quantities": [{"quantity": "the binding energy at the best place found, with the Fermi level at mid-gap unless a note says otherwise, in eV (positive for attraction)", "methods_and_checks": ["Plane-wave PAW DFT, on periodic arrays of dislocations 1 to 4 nm apart. r²SCAN relaxed the structures, and the other methods are single points. This kind of calculation missed its small check against measurements. In Si, r²SCAN binds neutral O 44% and neutral B 90% more strongly than measured, and neutral Au 53% more weakly, though measurements average over sites. A weaker check of sites, mostly against images of nitride alloys, passed with 9 of 10: in eight cases in GaN, AlN and diamond (four from one experiment) r²SCAN puts the solute on the observed side of the core, as its size alone would, and in GaN it picks the dislocation that gathers more Al, but not the one that gathers more Mg. Binding energies in other hosts, and the charge levels, are unchecked."], "members": [{"member": "Si", "note": "Its record lists doubts.", "r²SCAN": 1.87, "HSE06": 1.9, "dielectric-dependent r²SCAN hybrid": 1.91}, {"member": "Ge", "note": "Its Fermi level is 12% of the way up the gap. In r²SCAN the clean cell would itself take up charge at that Fermi level, so the neutral line isn't the true reference there. Its record lists other doubts.", "r²SCAN": 1.57, "HSE06": 1.65, "dielectric-dependent r²SCAN hybrid": 1.62}], "agreement": {"margin": 0.03, "all methods": {"on_each_member's_sign": {"agree": 2, "disagree": 0}, "on_each_pair's_order": {"agree": 1, "disagree": 0}}, "HSE06 against r²SCAN": {"on_each_member's_sign": {"agree": 2, "disagree": 0}, "on_each_pair's_order": {"agree": 1, "disagree": 0}, "mean_difference": 0.055, "mean_absolute_difference_as_percent_of_the_mean_size": 3.2, "mean_absolute_difference_in_changes_between_members_as_percent_of_their_mean_size": 16.7}, "dielectric-dependent r²SCAN hybrid against r²SCAN": {"on_each_member's_sign": {"agree": 2, "disagree": 0}, "on_each_pair's_order": {"agree": 1, "disagree": 0}, "mean_difference": 0.045, "mean_absolute_difference_as_percent_of_the_mean_size": 2.6, "mean_absolute_difference_in_changes_between_members_as_percent_of_their_mean_size": 3.3}}}]}